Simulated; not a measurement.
{"film": "amorphous Hf₂Si₂O₅N₂", "guest": "Ag", "method": "Plane-wave PAW DFT in our DFT code, at Γ, in fixed periodic cells with one added atom of the guest. Many starts were proposed by a learned potential, and r²SCAN found every structure here, with a cutoff of 330 eV, coarse grids and a held total spin. Energies are single points at those structures, with a free spin and the program's search for lower electronic states, in r²SCAN, r²SCAN+rVV10 and PBEsol at 570 eV, and in HSE06 and DD-PBE0 at 510 eV. (The cutoffs are smooth, and the program's warnings quote their upper ends, 10% higher.) Another method may prefer another site, spin or path than r²SCAN's. DD-PBE0 is PBE0 with 1/ε∞ of exact exchange, here 0.27. A full shell with a wide gap was tested for a magnetic state only in r²SCAN. There is no spin–orbit coupling, and no thermal or zero-point term. A cell's highest filled and lowest empty Kohn–Sham levels are given where they lie at the guest, shifted for its images, which can put them outside the gap.", "cells": "The film is modelled by 6 periodic cells, with no surface, which were chosen from 12 for a low energy, a wide gap and few dangling bonds. First the learned potential PET-MAD-S 1.6 quenched them from the melt at a median rate of about 70 K/ps, with springs to keep hot anions from pairing. r²SCAN, in an earlier build of our DFT code, then aged each by keeping whichever of over 100 local disturbances lowered it, and r²SCAN+rVV10 relaxed it to zero stress. This record uses 2 of them.", "check_against_measurements": "We found no measured energy of solution or charge level to check these against. Ten ions' bonds in silica, two silicate glasses and As₂Se₃ were a mean of 3.7% from those in X-ray absorption, and mostly too long, which missed our mark of 3%. The measured ions have compensating charges nearby, which these lack, and six are in a glass of another composition.", "known_errors": "Cells scatter by a median 0.14 eV, and in 10 trials another seed's first search moved the stablest energy by a mean of 0.15 eV (each about 6% of a typical one), and at worst by 0.65 eV. In cells four times as large, 9 energies at charge +1 moved by a mean of 0.02 eV (about 1%), 16 at +2 by 0.10 eV (2%), and 10 at higher charges by 0.25 eV (5%), and at worst by 0.53 eV. About a tenth of charged sites have a potential that is centred away from the guest, and can be further off. VASP's r²SCAN, at the same structures, differed from 21 energies of solution by a mean of 0.04 eV (1.5%). A search twice as hard found a site over 0.1 eV lower for 16 of 81 charges, and ended that much higher for 3. Real films have rarer and deeper sites, and other defects, than a few small cells do, and their density may differ.", "film_alone": {"atoms_in_a_cell": {"Hf": 20, "N": 20, "O": 50, "Si": 20}, "density_g_per_cm3": 6.31, "r²SCAN_permittivity_at_Γ_as_a_median_of_three_cells": {"static": 11.9, "optical": 3.76}, "gap_at_Γ_eV": {"r²SCAN": 3.48, "r²SCAN+rVV10": 3.44, "PBEsol": 3.03, "HSE06": 4.38, "DD-PBE0": 5.3}}, "definitions": "An energy of solution is that of moving one atom from its own crystal (fcc Ag, relaxed in each semilocal method on a dense mesh), or from the vacuum, to the lowest site found in a cell. Any electrons go to or from the middle of that method's gap. A real contact sets another Fermi level, and each eV higher adds the charge × 1 eV, so a negative energy needn't mean that the metal dissolves. A charge is the whole cell's, and needn't be the guest's oxidation state. Its images are corrected by Kumagai and Oba's scheme. Charges from −1 to +2 were tried. A learned potential relaxed over 100 starts in a cell, in its voids and its bonds, and at each charge r²SCAN relaxed the lowest few and some others. The guest replaces no atom, so a slow reaction with the film could end lower. A charge has values only if r²SCAN leaves no loose electron, hole or spin in the film in at least half of the cells, though the film's own bonds may take up or give a pair of electrons. A level under 0 or over the gap lies in a band. Two of the film's atoms count as bonded up to 0.33 Å over their covalent radii's sum, unless both are Si, Ge, B or P and they share two or more N, O or C neighbours. A bond is listed as broken or made only if their distance also changes by over 0.5 Å, and a metal's contacts with metals, Si or Ge aren't listed.", "stablest_charge_at_mid-gap": {"r²SCAN": "+1", "r²SCAN+rVV10": "+1", "PBEsol": "+1", "HSE06": "+1", "DD-PBE0": "+1"}, "references'_moments_μB": {"the_free_atom": 1.0}, "mean_charge_levels_over_the_valence_edge_eV": {"r²SCAN": {"+2/+1": 0.13, "+1/−1": 2.35}, "r²SCAN+rVV10": {"+2/+1": 0.12, "+1/−1": 2.33}, "PBEsol": {"+2/+1": 0.01, "+1/−1": 2.05}, "HSE06": {"+2/+1": 0.66, "+1/−1": 3.03}, "DD-PBE0": {"+2/+1": 1.12, "+1/−1": 3.53}}, "methods_agree_on": {"the_stablest_charge": true, "the_sign_from_its_crystal": true, "the_sign_from_the_free_atom": true}, "by_charge": {"−1": {"mean_from_its_crystal_eV": {"r²SCAN": 2.44, "r²SCAN+rVV10": 2.27, "PBEsol": 2.37}, "mean_from_the_free_atom_eV": {"r²SCAN": -0.43, "r²SCAN+rVV10": -0.9, "PBEsol": -0.72, "HSE06": 0.46, "DD-PBE0": 0.48}, "r²SCAN_lowest_sites": {"cell 1": {"from_its_crystal_eV": 3.03, "charge_correction_in_that_eV": 0.14, "film's_bonds_changed": {"broken": {"Hf–O": 3, "Hf–N": 1}, "made": {"Hf–O": 3, "Hf–N": 1}}, "guest's_Bader_charge_e": -0.34, "cell's_moment_μB": 0, "highest_filled_level": {"over_the_film's_valence_edge_eV": 1.97, "share_on_the_guest": 0.36}}, "cell 2": {"charge_correction_in_that_eV": 0.14, "film's_bonds_changed": {"broken": {"Hf–O": 1}, "made": {"Hf–O": 1}}, "neighbours_Å": "O 2.49, O 2.59, Hf 2.73, Hf 3.08, Hf 3.42", "guest's_Bader_charge_e": -0.32, "cell's_moment_μB": 0, "highest_filled_level": {"over_the_film's_valence_edge_eV": 1.65, "share_on_the_guest": 0.41}}}}, "0": {"mean_from_its_crystal_eV": {"r²SCAN": 2.0, "r²SCAN+rVV10": 1.85, "PBEsol": 2.2}, "mean_from_the_free_atom_eV": {"r²SCAN": -0.87, "r²SCAN+rVV10": -1.32, "PBEsol": -0.89, "HSE06": -0.21, "DD-PBE0": -0.25}, "r²SCAN_lowest_sites": {"cell 1": {"from_its_crystal_eV": 2.43, "film's_bonds_changed": {"broken": {"Hf–O": 4, "Hf–N": 2}, "made": {"Hf–O": 3, "Hf–N": 1}}, "neighbours_Å": "N 2.26, O 2.30, O 2.44, O 2.49, O 2.68", "guest's_Bader_charge_e": 0.64, "cell's_moment_μB": 1.0}, "cell 2": {"film's_bonds_changed": "none", "neighbours_Å": "O 2.45, O 2.46, O 2.59, Hf 2.89, Hf 3.34, Hf 3.50", "guest's_Bader_charge_e": 0.15, "cell's_moment_μB": 1.0, "guest's_Hirshfeld_moment_μB": 0.36, "highest_filled_level": {"over_the_film's_valence_edge_eV": 1.27, "share_on_the_guest": 0.4}, "lowest_empty_level": {"over_the_film's_valence_edge_eV": 2.2, "share_on_the_guest": 0.37}}}}}, "doubts": ["Some of these results are doubtful; see the notes after them."], "notes_on_the_results": {"doubts": ["At charge −1 in cell 1, the film ends 0.13 eV lower in r²SCAN once the guest is taken out again, and that gain isn't counted.", "At charge 0 in cell 1, in r²SCAN, r²SCAN+rVV10, PBEsol and HSE06, an electron lies in the film, away from the guest.", "At charge 0 in cell 1, in DD-PBE0, much of the spin lies in the film, away from the guest.", "At charge 0 in cell 1, the film ends 0.13 eV lower in r²SCAN once the guest is taken out again, and that gain isn't counted.", "At charge +1 in cell 1, the film ends 0.13 eV lower in r²SCAN once the guest is taken out again, and that gain isn't counted."]}, "run_times": ["the guest's starting places, by geometry alone, 2 runs: 12 s each on 4 vCPUs (AMD EPYC 9755).", "relaxations with a learned potential, and not DFT, 16 runs (111 atoms): 7 to 35 s each on one shared H100.", "relaxations at each charge, in r²SCAN at the searches' cutoff, in our DFT code, 2 runs (111 atoms): 98 to 103 s each on one H100.", "relaxations at each charge, in r²SCAN at the searches' cutoff, in our DFT code (111 atoms): 378 s on 4 vCPUs (AMD EPYC 9755).", "single points in r²SCAN, then r²SCAN+rVV10, then PBEsol, with the search for lower states, in our DFT code, 10 runs (110 to 111 atoms): 100 to 388 s each on 8 vCPUs (AMD EPYC, AMD EPYC 9755).", "single points in HSE06, then DD-PBE0, with the search for lower states, in our DFT code, 2 runs (110 atoms): 17 to 23 s each on one H200.", "single points in HSE06, then DD-PBE0, with the search for lower states, in our DFT code, 8 runs (111 atoms): 19 to 53 s each on one H100.", "relaxations of the film with the guest taken out, in r²SCAN at the searches' cutoff, in our DFT code, 2 runs (110 atoms): 301 to 436 s each on 4 vCPUs (AMD EPYC 9755).", "single points in r²SCAN, with the search for lower states, in our DFT code, 2 runs (110 atoms): 131 to 348 s each on 8 vCPUs (AMD EPYC 9755).", "the free atom in r²SCAN, in our DFT code (1 atoms): 19 s on 8 vCPUs (AMD EPYC).", "the free atom in r²SCAN+rVV10, in our DFT code (1 atoms): 20 s on 8 vCPUs (AMD EPYC).", "the free atom in PBEsol, in our DFT code (1 atoms): 10 s on 8 vCPUs (AMD EPYC).", "the free atom in HSE06, in our DFT code (1 atoms): 25 s on 8 vCPUs (AMD EPYC).", "the free atom in DD-PBE0, in our DFT code (1 atoms): 36 s on 8 vCPUs (AMD EPYC 9755).", "the guest's own crystal, relaxed in r²SCAN, in our DFT code (1 atoms): 9 s on 8 vCPUs (AMD EPYC).", "the guest's own crystal, relaxed in r²SCAN+rVV10, in our DFT code (1 atoms): 10 s on 8 vCPUs (AMD EPYC).", "the guest's own crystal, relaxed in PBEsol, in our DFT code (1 atoms): 7 s on 8 vCPUs (AMD EPYC)."]}